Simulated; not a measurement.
{"material": "amorphous Nd₀.₇Al₀.₃O₁.₅ on 4H-SiC", "family": "amorphous insulators on GaN and silicon carbide", "design": {"channel": "4H-SiC", "host": "Nd", "guest": "Al", "share": 0.3, "nitrogen": 0}, "what": "one cell of amorphous Nd₀.₇Al₀.₃O₁.₅", "formula": "Al12Nd28O60", "method": "Quenched from the melt with the learned potential PET-MAD, which also gave the vibrations, and relaxed with its cell in r²SCAN (our DFT code). The gap with vibrations is from one snapshot, so its difference from the gap at rest is noisy. A gap is at Γ. It passes over one filled level for every 20 anions, and up to as many empty ones that are spread over fewer than ten atoms. The optical permittivity is from r²SCAN in VASP.", "check_against_measurements": {"summary": "Barriers for holes were compared with 18 photoemission values from three groups, mostly of simple oxides on GaN. A change of insulator within one group's values was 0.63 eV off, against 1.03 eV for predicting no change, but among the metal oxides alone it was hardly better than predicting no change. Barriers for electrons failed the same check (1.6 eV off, no better than no change), and oxynitrides, the interface's own dipole and the other properties are unchecked.", "properties": {"barrier for holes": {"bar": "missed, with an error in a change of 0.63 eV, where 0.5 was allowed and predicting no change gives 1.03", "least_change_taken_as_resolved": "0.65 eV"}}, "failed": {"barrier for electrons": "an error in a change of 1.63 eV, against a bar of 0.50 and 1.60 for predicting no change"}}, "known_limit": "Against 12 measured cases on GaN and SiC, ten of this method's conduction edges were within about 0.8 eV, as often high as low. MgO's was about 3 eV too low, and that of an oxide of Al and Ti 1.5 eV too high. So a change in the barrier for electrons between insulators was no better than predicting none. Where our DFT code holds a lanthanide's 4f shell in the core, it uses pslibrary's PAW files with an added f projector. That projector was set by agreement with VASP, so a repeat in VASP isn't wholly independent.", "caveats": ["The learned potential treated Nd as La. DFT has Nd with its 4f shell in the core, so the edges leave out any 4f levels.", "By our own rule, a cell is partly crystallised if its cations' strongest Bragg peak is over half a perfect crystal's. Glassy ones have 0.15 to 0.4 of it, and some lie between.", "The hybrid's gaps of these glasses can miss those of real films by about 2 eV either way. Silica's is 9.9 eV against a measured 8.9 (Afanas'ev and Stesmans, 2000), and MgO's barriers on GaN are 2.3 eV for holes and 0.1 for electrons, against a measured 1.2 and 2.8 (Supardan and colleagues, 2019)."], "quench_ps": 13.8, "partly_crystallised": false, "density_g_cm3": 5.804, "optical_permittivity_zz": 3.741, "gap_ev": {"r2scan": 4.027, "hse06": 4.992, "dielectric_dependent_pbe0": 5.878, "dielectric_dependent_pbe0_with_vibrations": 5.698}, "cations": {"Al": {"anions_around": 4.083, "median_bond_angstrom": 1.767}, "Nd": {"anions_around": 6.357, "median_bond_angstrom": 2.423}}, "largest_force_left_ev_angstrom": 0.039, "structure_from_learned_potential": {"lattice_angstrom": [[11.669, 0.0, 0.0], [0.0, 11.669, 0.0], [0.0, 0.0, 11.669]], "sites_fractional": [["O", 0.8306, 0.9921, 0.7572], ["Al", 0.261, 0.251, 0.2923], ["Nd", 0.0566, 0.9094, 0.744], ["O", 0.6455, 0.1655, 0.172], ["Al", 0.527, 0.7923, 0.8108], ["O", 0.9931, 0.5222, 0.6692], ["Nd", 0.5357, 0.3425, 0.0827], ["Al", 0.5524, 0.9242, 0.0435], ["O", 0.2525, 0.548, 0.1332], ["Nd", 0.2593, 0.801, 0.2616], ["Nd", 0.5178, 0.2855, 0.5237], ["O", 0.5989, 0.474, 0.2473], ["O", 0.2783, 0.7917, 0.0596], ["O", 0.9234, 0.9884, 0.5384], ["O", 0.6692, 0.8098, 0.7739], ["Nd", 0.9629, 0.3323, 0.2886], ["O", 0.062, 0.829, 0.1907], ["O", 0.3717, 0.2686, 0.1901], ["Nd", 0.187, 0.388, 0.0354], ["O", 0.5193, 0.8017, 0.9648], ["O", 0.7799, 0.33, 0.7911], ["Nd", 0.4334, 0.6214, 0.5858], ["O", 0.4321, 0.0114, 0.0578], ["O", 0.843, 0.6725, 0.5188], ["O", 0.5997, 0.5195, 0.9993], ["O", 0.5616, 0.2813, 0.8949], ["O", 0.8927, 0.529, 0.2923], ["O", 0.8656, 0.3998, 0.0544], ["O", 0.5586, 0.1155, 0.4251], ["Nd", 0.0272, 0.0348, 0.1482], ["Nd", 0.0977, 0.0778, 0.4537], ["Nd", 0.197, 0.3796, 0.5348], ["O", 0.7991, 0.7391, 0.2276], ["O", 0.1811, 0.7906, 0.8424], ["O", 0.0271, 0.2937, 0.4814], ["O", 0.1027, 0.756, 0.6111], ["Nd", 0.5423, 0.8143, 0.3646], ["O", 0.8264, 0.1608, 0.9904], ["Nd", 0.4119, 0.6293, 0.0211], ["Nd", 0.7301, 0.5161, 0.4152], ["O", 0.3105, 0.2397, 0.4378], ["O", 0.001, 0.9071, 0.9521], ["O", 0.4744, 0.6512, 0.7863], ["Nd", 0.1619, 0.6167, 0.7407], ["Al", 0.4852, 0.5565, 0.3036], ["O", 0.3654, 0.4085, 0.9625], ["Nd", 0.4238, 0.9845, 0.5851], ["Nd", 0.9121, 0.4893, 0.8733], ["Al", 0.9264, 0.2683, 0.0075], ["O", 0.7737, 0.1644, 0.6043], ["Nd", 0.8107, 0.844, 0.9081], ["Nd", 0.0818, 0.7309, 0.019], ["O", 0.0148, 0.1408, 0.6969], ["Nd", 0.7577, 0.8526, 0.5972], ["O", 0.2604, 0.5498, 0.5951], ["O", 0.3378, 0.7777, 0.506], ["Nd", 0.9784, 0.7195, 0.353], ["Nd", 0.613, 0.4694, 0.7899], ["O", 0.6082, 0.8969, 0.1812], ["O", 0.1913, 0.1179, 0.269], ["O", 0.5567, 0.619, 0.4238], ["O", 0.7346, 0.9073, 0.3795], ["Nd", 0.3046, 0.9402, 0.9204], ["Al", 0.2368, 0.5174, 0.2801], ["O", 0.4484, 0.6772, 0.2208], ["O", 0.6635, 0.0022, 0.9752], ["Al", 0.8879, 0.0791, 0.6503], ["O", 0.1036, 0.5396, 0.9256], ["Nd", 0.3755, 0.2681, 0.8043], ["Al", 0.1998, 0.8319, 0.5287], ["Nd", 0.4596, 0.0896, 0.2466], ["Al", 0.1042, 0.213, 0.7948], ["Al", 0.7352, 0.0862, 0.0818], ["Nd", 0.859, 0.3483, 0.6072], ["O", 0.2141, 0.968, 0.6006], ["O", 0.4963, 0.1575, 0.6776], ["O", 0.3916, 0.9347, 0.3406], ["O", 0.3627, 0.4938, 0.3612], ["Al", 0.8896, 0.6347, 0.658], ["O", 0.1918, 0.3134, 0.722], ["O", 0.4313, 0.9034, 0.7709], ["Nd", 0.686, 0.1538, 0.8106], ["O", 0.4456, 0.4023, 0.6739], ["O", 0.7935, 0.3187, 0.4008], ["O", 0.1722, 0.3773, 0.2802], ["O", 0.877, 0.6604, 0.9865], ["Al", 0.7519, 0.8788, 0.2321], ["O", 0.6641, 0.4167, 0.5753], ["O", 0.9114, 0.761, 0.7396], ["O", 0.9495, 0.1191, 0.3137], ["O", 0.1525, 0.6291, 0.3328], ["Nd", 0.7624, 0.1147, 0.3908], ["O", 0.7797, 0.5622, 0.7331], ["O", 0.031, 0.2373, 0.1109], ["Nd", 0.7656, 0.5692, 0.1246], ["O", 0.5652, 0.8502, 0.5574], ["O", 0.128, 0.8755, 0.4033], ["O", 0.8229, 0.986, 0.1558], ["O", 0.2074, 0.1213, 0.8614], ["O", 0.0193, 0.2979, 0.8899]]}, "structure_after_r2scan": {"lattice_angstrom": [[11.438, -0.158, -0.042], [-0.158, 11.317, -0.2], [-0.042, -0.2, 11.771]], "sites_fractional": [["O", 0.7931, 0.9823, 0.7465], ["Al", 0.2643, 0.254, 0.3147], ["Nd", 0.0525, 0.9114, 0.7458], ["O", 0.6328, 0.1749, 0.1569], ["Al", 0.5077, 0.7792, 0.8078], ["O", 0.0302, 0.51, 0.6694], ["Nd", 0.5253, 0.342, 0.0811], ["Al", 0.55, 0.9151, 0.0471], ["O", 0.2691, 0.5284, 0.1525], ["Nd", 0.2581, 0.8085, 0.2542], ["Nd", 0.5178, 0.2842, 0.5313], ["O", 0.6058, 0.4871, 0.234], ["O", 0.2721, 0.7817, 0.0537], ["O", 0.9073, 0.9882, 0.5405], ["O", 0.6453, 0.7377, 0.7559], ["Nd", 0.9682, 0.3255, 0.3052], ["O", 0.0679, 0.8444, 0.1834], ["O", 0.3747, 0.2709, 0.2116], ["Nd", 0.1794, 0.3926, 0.0372], ["O", 0.519, 0.7903, 0.9599], ["O", 0.7618, 0.3487, 0.7926], ["Nd", 0.4412, 0.6138, 0.5682], ["O", 0.4259, 0.9958, 0.0747], ["O", 0.8709, 0.6651, 0.5019], ["O", 0.5968, 0.5219, 0.9869], ["O", 0.5375, 0.234, 0.9203], ["O", 0.8965, 0.521, 0.2777], ["O", 0.8726, 0.4162, 0.0342], ["O", 0.5683, 0.1181, 0.4197], ["Nd", 0.0231, 0.0419, 0.1515], ["Nd", 0.0906, 0.0673, 0.4571], ["Nd", 0.1814, 0.3728, 0.5561], ["O", 0.8186, 0.7432, 0.1993], ["O", 0.1768, 0.8027, 0.8431], ["O", 0.0132, 0.2765, 0.4971], ["O", 0.0921, 0.7342, 0.6171], ["Nd", 0.5452, 0.8344, 0.3637], ["O", 0.8165, 0.1692, 0.9809], ["Nd", 0.4032, 0.6242, 0.0259], ["Nd", 0.7358, 0.5171, 0.399], ["O", 0.3161, 0.2426, 0.4583], ["O", 0.9806, 0.9111, 0.9428], ["O", 0.4146, 0.6532, 0.7835], ["Nd", 0.2051, 0.6208, 0.7535], ["Al", 0.4962, 0.5726, 0.298], ["O", 0.3592, 0.4043, 0.966], ["Nd", 0.4158, 0.9799, 0.5904], ["Nd", 0.9298, 0.4907, 0.8568], ["Al", 0.9239, 0.2757, 0.0073], ["O", 0.77, 0.1742, 0.6139], ["Nd", 0.7948, 0.8358, 0.8897], ["Nd", 0.0697, 0.7464, 0.0079], ["O", 0.0064, 0.1209, 0.7198], ["Nd", 0.7592, 0.8282, 0.5891], ["O", 0.2652, 0.5464, 0.5861], ["O", 0.3369, 0.7779, 0.5232], ["Nd", 0.977, 0.7169, 0.3329], ["Nd", 0.6329, 0.5094, 0.7755], ["O", 0.6117, 0.8949, 0.1816], ["O", 0.1835, 0.1212, 0.2833], ["O", 0.5764, 0.6419, 0.4142], ["O", 0.747, 0.8969, 0.3721], ["Nd", 0.3093, 0.9435, 0.9221], ["Al", 0.2468, 0.5193, 0.2994], ["O", 0.4468, 0.6914, 0.221], ["O", 0.6606, 0.9906, 0.9715], ["Al", 0.8737, 0.0759, 0.659], ["O", 0.1225, 0.5507, 0.9272], ["Nd", 0.3843, 0.2774, 0.8045], ["Al", 0.1897, 0.8166, 0.5317], ["Nd", 0.4644, 0.096, 0.2482], ["Al", 0.1061, 0.2026, 0.8061], ["Al", 0.7286, 0.0911, 0.0744], ["Nd", 0.8476, 0.3649, 0.606], ["O", 0.2021, 0.9612, 0.6044], ["O", 0.4984, 0.1589, 0.6777], ["O", 0.3841, 0.9426, 0.3497], ["O", 0.3819, 0.5091, 0.374], ["Al", 0.9455, 0.6435, 0.6374], ["O", 0.1962, 0.298, 0.7298], ["O", 0.4365, 0.91, 0.7751], ["Nd", 0.6767, 0.1588, 0.8117], ["O", 0.4628, 0.4144, 0.6886], ["O", 0.793, 0.3206, 0.4064], ["O", 0.1733, 0.3809, 0.3228], ["O", 0.8707, 0.6586, 0.9596], ["Al", 0.7602, 0.8806, 0.223], ["O", 0.6561, 0.4415, 0.5624], ["O", 0.9041, 0.7709, 0.7271], ["O", 0.9464, 0.1128, 0.3187], ["O", 0.1616, 0.6405, 0.33], ["Nd", 0.7701, 0.1077, 0.4161], ["O", 0.8209, 0.5557, 0.702], ["O", 0.0242, 0.2498, 0.1181], ["Nd", 0.7666, 0.5656, 0.1059], ["O", 0.5711, 0.8679, 0.5553], ["O", 0.1173, 0.8644, 0.4093], ["O", 0.8219, 0.999, 0.151], ["O", 0.2062, 0.1115, 0.8755], ["O", 0.0254, 0.2987, 0.896]]}, "run_times": ["r²SCAN and HSE06 on the channel's crystal in our DFT code (8 atoms): 8 s on 16 vCPUs (Intel Xeon).", "melt, quench and vibrations of the glass with PET-MAD, 6 runs (100 atoms): 1,075 to 3,062 s each on 4 vCPUs (AMD EPYC, Intel Xeon).", "r²SCAN relaxation of the glass in our DFT code, 6 runs (100 atoms): 158 to 390 s each on 16 vCPUs (AMD EPYC, Intel Xeon).", "levels of the glass in our DFT code, once with HSE06 and twice with dielectric-dependent PBE0, 6 runs (100 atoms): 225 to 413 s each on 16 vCPUs (AMD EPYC, Intel Xeon).", "melt and quench of the insulator on the channel with PET-MAD, 10 runs (280 atoms): 734 to 1,767 s each on 16 vCPUs (AMD EPYC, Intel Xeon).", "r²SCAN relaxation of the stack in our DFT code, 10 runs (376 atoms): 254 to 969 s each on 16 vCPUs (AMD EPYC, Intel Xeon)."]}